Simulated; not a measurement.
{"formula": "Ba6Y2Fe4O15", "space_group": "P2/c", "property": "magnetic ground state among collinear orders", "method": {"name": "r²SCAN+U (U = 2.5 eV on Fe)", "program": "dft", "known_error": "On oxides and halides with a U in our tests, it told rightly whether a magnet has a net moment or is an antiferromagnet in 158 of 184, missed measured ordered moments by 0.3 μB on average, and gave an order to 10 of 11 that really have none. Its competing phases and elements may have used one too. Put on one zero, their energies agreed within 0.13 meV per atom in nine of ten, but about one magnetic run in fifty ended in another state."}, "notes": ["The moments are spins alone, and a site's is that within a sphere whose radius is about 0.4 of its atom's shortest bond.", "A label such as Fe1 counts that element's sites, in the structure's order.", "In our tests on oxides, the gap in r²SCAN with a U missed measured ones by 0.5 eV on average, and was about as often too wide as too narrow."], "caution": "Some of these results are doubtful; see the notes after them.", "values": {"magnetic_order": "antiferromagnetic", "kind_of_order_is_decided_in_this_method": true, "net_moment_μB_per_formula_unit": 0.0, "site_moments_μB": {"Fe1": [3.66, -3.66], "Fe2": [3.74, -3.74], "O2": [0.15, -0.15], "O3": [0.16, -0.16], "O4": [0.17, -0.17], "O5": [0.15, -0.15], "O6": [0.15, -0.15], "O7": [0.19, -0.19], "O8": [0.16, -0.16]}, "list_of_orders": [{"order": "the ground state's order (spins opposed in all of the Fe1–Fe1 pairs at 3.77 Å, none at 4.37 Å, none of the Fe1–Fe2 pairs at 4.76 Å and all at 4.94 Å)", "energy_meV_per_magnetic_atom": -57}, {"order": "spins opposed in all of the Fe1–Fe1 pairs at 3.77 Å, none at 4.37 Å, all of the Fe1–Fe2 pairs at 4.76 Å and none at 4.94 Å", "energy_meV_per_magnetic_atom": -57}, {"order": "spins opposed in all of the Fe1–Fe1 pairs at 3.77 Å, all at 4.37 Å, none of the Fe1–Fe2 pairs at 4.76 Å and all at 4.94 Å", "energy_meV_per_magnetic_atom": -57}, {"order": "parallel spins", "energy_meV_per_magnetic_atom": 0}]}, "structure": {"cell": {"a": 8.047, "b": 5.989, "c": 18.468, "beta": 91.18}, "sites": [["Ba", "2e", 0, 0.2137, 0.25], ["Ba", "2f", 0.5, 0.1651, 0.25], ["Ba", "4g", 0.0252, 0.2512, 0.5892], ["Ba", "4g", 0.4982, 0.2539, 0.5773], ["Y", "4g", 0.2461, 0.2473, 0.409], ["Fe", "4g", 0.2301, 0.2797, 0.7653], ["Fe", "4g", 0.2452, 0.2453, 0.0601], ["O", "2e", 0, 0.7048, 0.25], ["O", "4g", 0.0417, 0.2678, 0.1094], ["O", "4g", 0.2309, 0.4809, 0.991], ["O", "4g", 0.2326, 0.016, 0.5033], ["O", "4g", 0.2519, 0.0607, 0.8391], ["O", "4g", 0.2744, 0.4391, 0.3049], ["O", "4g", 0.3067, 0.1616, 0.6802], ["O", "4g", 0.4715, 0.2584, 0.0891]], "relaxed_in": "r²SCAN+U (U = 2.5 eV on Fe)", "starting_structure": "a calculated one from the Materials Project"}, "ground_state": {"method": "r²SCAN+U", "program": "dft", "energy_above_hull_meV_per_atom": 0}, "notes_on_the_results": {"notes": ["By their coarse meshes of k-points, the list's energies can be several meV off.", "Spins are opposed in all of the Fe1–Fe1 pairs at 3.73 Å and in none at 4.39 Å. The pairs that O bridges at over 140° are Fe–O–Fe at 3.73 Å (174°), all opposed.", "This is the lowest state found from 53 collinear starts. The list's distances and energies, per Fe, are from rougher runs with fewer k-points, on the structure relaxed from parallel spins. With the two compared states relaxed and with the full k-points, this state lies 59 meV per Fe below parallel spins. The list leaves out further states, from −57 up."]}}